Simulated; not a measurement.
{"formula": "Ta3SiTe6", "space_group": "Pnma", "property": "relaxed structure and formation energy", "method": {"name": "r²SCAN+rVV10", "program": "dft", "known_error": "On layered crystals in our tests, it missed measured formation enthalpies by 0.08 eV per atom and volumes by 1.9% on average. Its competing phases and elements may have used any of our builds. Put on one zero, their energies agreed within 0.13 meV per atom in nine of ten, but about one magnetic run in fifty ended in another state."}, "notes": ["A learned potential took the relaxation's first steps, and DFT finished it. No distortion of lower symmetry was looked for, except any that an order of spins or orbitals brings, so the crystal may be unstable against one.", "The values with spin–orbit coupling rest on a further run, with no atom moved. All the others leave it out.", "The hull is built from a list of measured and predicted phases of these elements, in the same method. Most of those were relaxed by a learned potential and then loosely by DFT, which in a few left the potential's cell as it was.", "In our tests the cohesive energies of 22 transition metals missed by 0.4 eV per atom on average, and a compound carries its elements' errors in proportion.", "The states at the Fermi level are averaged over about 0.1 eV.", "A label such as Ta1 counts that element's sites, in the structure's order.", "The formation energy is relative to bcc Ta, diamond Si and trigonal Te.", "Our list of phases has no other structure of this formula, so none was compared."], "values": {"formation_energy_eV_per_atom": -0.446, "energy_above_hull_meV_per_atom": 0, "cohesive_energy_eV_per_atom": 4.93, "band_gap_eV": 0.0, "states_at_fermi_level_per_eV_per_atom": 0.37, "unenhanced_sommerfeld_coefficient_mJ_per_K2_per_mol_of_atoms": 0.87, "density_g_per_cm3": 8.52, "volume_Å3_per_atom": 26.04, "magnetic_order": "none", "formation_energy_with_spin_orbit_eV_per_atom": -0.437, "band_gap_with_spin_orbit_eV": 0.0, "states_at_fermi_level_with_spin_orbit_per_eV_per_atom": 0.37, "dimensions_of_bonding": 2, "is_polar": false, "nearest_neighbours_Å": {"Si–Te": 2.69, "Ta–Si": 2.71, "Ta–Te": 2.74}, "neighbours": {"Ta1": "2 Si at 2.81 and 2.83 Å, 6 Te (2 at 2.81, 2 at 2.83 and 2 at 2.94 Å) and 3 Ta (1 at 2.90 and 2 at 3.49 Å) [TaTe₆ trigonal prism]", "Ta2": "1 Si at 2.71 Å, 6 Te (2 at 2.74, 2 at 2.86 and 2 at 2.93 Å) and 4 Ta (1 at 2.90 and 3 at 3.37 to 3.69 Å) [TaTe₆ trigonal prism]", "Ta3": "6 Te (2 at 2.78, 2 at 2.84 and 2 at 2.86 Å), 1 Si at 2.81 Å and 5 Ta at 3.37 to 3.75 Å [TaTe₆ trigonal prism]", "Si": "4 Te (2 at 2.69 and 2 at 2.73 Å) and 4 Ta (1 at 2.71, 2 at 2.81 and 1 at 2.83 Å)", "Te1 and Te3": "1 Si at 2.69 to 2.73 Å and 3 Ta at 2.81 to 2.94 Å", "Te2": "3 Ta (1 at 2.74, 1 at 2.78 and 1 at 2.84 Å)"}, "lowest_mixture_of_other_formulas": [{"formula": "Ta2SiTe4", "space_group": "P2_1/c", "share_of_atoms": 0.7, "formation_energy_eV_per_atom": -0.451, "structure_is_by_analogy": true}, {"formula": "TaTe2", "space_group": "C2/m", "share_of_atoms": 0.3, "formation_energy_eV_per_atom": -0.428, "structure_is_from": "the Materials Project"}], "energy_above_that_mixture_meV_per_atom": -1}, "structure": {"cell": {"a": 6.366, "b": 14.222, "c": 11.506}, "sites": [["Ta", "4c", 0.0303, 0.25, 0.188], ["Ta", "4c", 0.3056, 0.25, 0.5316], ["Ta", "4c", 0.3339, 0.25, 0.8358], ["Si", "4c", 0.4252, 0.25, 0.0751], ["Te", "8d", 0.1476, 0.1223, 0.998], ["Te", "8d", 0.153, 0.1171, 0.6816], ["Te", "8d", 0.2018, 0.1185, 0.3437]], "relaxed_in": "r²SCAN+rVV10", "before_relaxation": {"source": "a calculated one from the Materials Project", "space_group": "Pnma", "cell": {"a": 6.405, "b": 14.651, "c": 11.581}, "sites": [["Ta", "4c", 0.029, 0.25, 0.1879], ["Ta", "4c", 0.3025, 0.25, 0.5306], ["Ta", "4c", 0.3336, 0.25, 0.8365], ["Si", "4c", 0.4235, 0.25, 0.0757], ["Te", "8d", 0.1452, 0.1262, 0.9979], ["Te", "8d", 0.1523, 0.1214, 0.6815], ["Te", "8d", 0.2015, 0.1222, 0.3429]]}}, "notes_on_the_results": {"notes": ["Through its 6 Te, Ta1 shares a face with 1 Ta, and edges with 4 Ta and 3 Si. Through its 6 Te, Ta2 shares a face with 1 Ta, and edges with 4 Ta and 2 Si. Through its 6 Te, Ta3 shares edges with 6 Ta and 1 Si. Through its 4 Te, Si shares edges with 6 Ta.", "The strongest bonds, judged by their lengths, form layers, and the shortest contact between those is Te–Te at 3.95 Å.", "The relaxed crystal is itself among the listed phases, one from the Materials Project, and the Materials Project or the COD lists a sample in its space group.", "No lower state came from starting with parallel or opposed spins.", "Its Fermi level lies about 0.6 eV below a gap of about 0.3 eV, with 4 holes between them for every 40 atoms."]}, "run_times": {"relaxation_and_ground_state": ["The learned potential PET-MAD, first guess at the structure, which DFT may not use (40 atoms): 14 s on 4 vCPUs (Intel Xeon).", "r²SCAN+rVV10 single point, 4 runs (40 atoms): from 32 s (36 k-points, light settings) to 7.7 min (36 k-points, spin-polarised, light settings) on 4 vCPUs, summing to 14 min.", "r²SCAN+rVV10 single point, 6 runs (light settings): from 15 s (40 atoms, 32 k-points) to 5.1 min (80 atoms, 16 k-points, spin-polarised) on 16 vCPUs (AMD EPYC), summing to 10 min.", "r²SCAN+rVV10 single point (40 atoms, 36 k-points, spin-polarised, light settings): 3 s on one H100 GPU.", "r²SCAN+rVV10 relaxation, 2 runs (40 atoms): 61 s (96 k-points, 5 steps) and 1.7 min (40 k-points, 8 steps) on 16 vCPUs (AMD EPYC).", "r²SCAN+rVV10 single point with band energies (40 atoms, 54 k-points, bands at 74 k-points): 5 s on one H100 GPU.", "r²SCAN+rVV10 single point with density of states (40 atoms, 30 k-points, 240-point k-mesh for the density of states): 5 s on one H100 GPU.", "r²SCAN+rVV10+SOC single point with density of states (40 atoms, 30 k-points, 240-point k-mesh for the density of states): 10 s on one H100 GPU.", "Together these used 4.4 vCPU-hours and 23 s of an H100."]}}